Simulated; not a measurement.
{"formula": "Co3SnB", "space_group": "Pm-3m", "property": "Bader charges", "method": {"name": "r²SCAN, with Bader's analysis of the density", "program": "our DFT code", "known_error": "In our tests on over 100 crystals, our DFT code's and VASP's mean charges of an element differed by 0.01 e in the median, and by about 0.3 e at most, in perchlorates, where our DFT code's match a calculation with all the electrons."}, "notes": ["A Bader charge is not an oxidation state: in a salt it's usually smaller, and in an alloy it also counts how the atoms share the space.", "Our own script averages the atoms' charges, and gives any maximum of the density on a bond between two like atoms of a non-metal or metalloid to those atoms.", "Electrons between the atoms, as in an electride, count as an atom's unless the density has a maximum there.", "The values leave out spin–orbit coupling.", "The remaining notes are on the crystal's structure and ground state.", "r²SCAN puts the magnetic metals Cr, Fe and Co too low in energy beside many of their compounds, so one that has been made can seem unstable, most of all where that element is among its competing phases. r²SCAN puts grey tin, the reference for Sn, about 0.1 eV per atom too far below white tin, the metal (against the real difference in Mehl et al., arXiv:2010.07168). So a metal's formation energy can be about 0.1 eV too high for each Sn atom, as our fit to measured intermetallics also finds, with a wide scatter. That changes its energy above the hull only where elemental Sn is a competing phase.", "r²SCAN can give a metal moments that are too large, or that the real one lacks, and can choose the wrong order."], "structure": {"cell": {"a": 3.857}, "sites": [["Co", "3c", 0, 0.5, 0.5], ["Sn", "1a", 0, 0, 0], ["B", "1b", 0.5, 0.5, 0.5]], "relaxed_in": "r²SCAN", "starting_structure": "a calculated one from the Alexandria database"}, "values": {"mean_charges_e": {"Co": -0.01, "Sn": 0.53, "B": -0.5}, "mean_basin_volumes_Å3": {"Co": 11.2, "Sn": 16.4, "B": 7.3}}, "ground_state": {"method": "r²SCAN", "program": "our DFT code", "energy_above_hull_meV_per_atom": 136, "magnetic_order": "ferromagnetic"}, "run_times": {"this_property": ["Our DFT code, r²SCAN single point with Bader charges (5 atoms, 1,458 k-points, spin-polarised): 29 s on 4 vCPUs (AMD EPYC)."]}}